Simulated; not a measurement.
{"formula": "Cd4ZnSe5", "space_group": "R3m", "property": "lattice thermal conductivity", "of": {"temperature_K": 300}, "method": {"name": "the phonons' Boltzmann equation with three-phonon, four-phonon and isotope scattering, and wave-like tunnelling between branches, on forces from r²SCAN+rVV10", "program": "The DFT code, phono3py 4.13 and FourPhonon 1.3, with our own scripts for the force constants", "known_error": "In our test of r²SCAN near 300 K on 44 crystals that are bonded in three dimensions, it lay typically 13% above single crystals' measured values and 50% above polycrystals', and one in ten was off by a factor of 2."}, "notes": ["Cd and Zn are ordered here on sites with like surroundings, over which a real sample may mix them at random. The conductivity is the ordered model's. Scattering by disorder is left out, so the disordered alloy's may be several times lower, above all where it mixes unlike masses.", "The conductivity is a mean over directions, for the perfect lattice as it is at 0 K, whether or not that survives to this temperature.", "The force constants were fitted to the forces in 142 randomly displaced supercells, with Born charges found by perturbation theory with r²SCAN.", "The strongest bonds set the cubic forces' share, which says little of a loosely held atom.", "The carriers' medians are weighted by the heat that each mode carries, and that of the free path needn't be the product of the other two. These medians follow whichever modes still carry the heat, so more scattering can raise them.", "Branches are counted from the lowest at each wavevector.", "The phonons' mesh has 867 wavevectors, and a listed mode's share of the heat is that of all its equivalent wavevectors together. The modes nearest Γ also stand for the longer waves that the mesh misses, so their shares, and those of the lowest frequencies, depend on the mesh. The four-phonon rates are sampled at random, so the lifetime and share of a mode that is scattered mostly that way can be far off.", "Tunnelling between branches is in the conductivity, and is left out of the shares of the heat and of the medians.", "The grains' walls are taken to scatter every phonon. The values by axis within one grain have the bulk crystal's tunnelling.", "An element's sites are numbered in the order in which the structure lists them.", "Wavevectors q are in the reciprocal axes of the conventional cell."], "caution": "The crystal's structure or ground state is in some doubt; see the notes after the results.", "values": {"conductivity_W_per_m_K": 3.9, "conductivity_by_axis_W_per_m_K": {"a": 4.1, "b": 4.1, "c": 3.6}, "isotopically_pure_conductivity_W_per_m_K": 4.0, "conductivity_in_100_nm_grains_W_per_m_K": 2.3, "conductivity_by_axis_within_one_100_nm_grain_W_per_m_K": {"a": 2.5, "b": 2.5, "c": 1.8}, "frequency_below_which_heat_is_carried_in_100_nm_grains_cm-1": {"50%": 38, "90%": 102}, "percent_of_heat_by_the_lowest_three_branches_in_100_nm_grains": 39, "lattice_thermal_diffusivity_mm2_per_s": 2.7, "isochoric_heat_capacity_MJ_per_m3_K": 1.47, "heat_carriers": {"median_free_path_nm": 79, "median_speed_km_per_s": 1.7, "median_lifetime_ps": 32, "percent_of_heat_capacity_that_carries_half_the_heat": 1.0}, "frequency_below_which_heat_is_carried_cm-1": {"50%": 29, "90%": 71}, "percent_of_heat_by_frequency_cm-1": {"0 to 20": 24, "20 to 40": 44, "40 to 60": 18, "60 to 80": 4, "80 to 100": 2, "100 to 120": 5, "over 120": 2}, "percent_of_heat_by_branch": {"1": 20, "2": 20, "3": 13, "4": 5, "5": 6, "6": 5, "7 to 30": 32}, "modes_that_carry_the_most_heat": [{"branch": 3, "at": "q = (1/17, 0, 0)", "equivalent_wavevectors": 6, "frequency_cm-1": 21, "speed_km_per_s": 3.9, "lifetime_ps": 83, "percent_of_heat": 5.7}, {"branch": 1, "at": "q = (1/17, 0, 0)", "equivalent_wavevectors": 6, "frequency_cm-1": 9, "speed_km_per_s": 1.8, "lifetime_ps": 300, "percent_of_heat": 4.3}, {"branch": 2, "at": "q = (1/17, 0, 0)", "equivalent_wavevectors": 6, "frequency_cm-1": 9, "speed_km_per_s": 1.8, "lifetime_ps": 270, "percent_of_heat": 3.9}, {"branch": 5, "at": "q = (0, 0, 1)", "equivalent_wavevectors": 2, "frequency_cm-1": 26, "speed_km_per_s": 4.0, "lifetime_ps": 76, "percent_of_heat": 2.7}, {"branch": 1, "at": "q = (1/17, 1/17, 1)", "equivalent_wavevectors": 12, "frequency_cm-1": 18, "speed_km_per_s": 1.8, "lifetime_ps": 93, "percent_of_heat": 2.1}, {"branch": 1, "at": "q = (1/17, 0, 1)", "equivalent_wavevectors": 6, "frequency_cm-1": 14, "speed_km_per_s": 1.7, "lifetime_ps": 140, "percent_of_heat": 2.0}, {"branch": 2, "at": "q = (0, 1/17, 1)", "equivalent_wavevectors": 6, "frequency_cm-1": 18, "speed_km_per_s": 2.1, "lifetime_ps": 84, "percent_of_heat": 1.8}, {"branch": 9, "at": "q = (1/17, 1/17, 1)", "equivalent_wavevectors": 12, "frequency_cm-1": 41, "speed_km_per_s": 3.1, "lifetime_ps": 26, "percent_of_heat": 1.8}], "heat_capacity_weighted_anharmonic_linewidth_percent_of_frequency": 2.3, "cubic_forces_at_classical_thermal_displacements_percent_of_harmonic": 24, "four_phonon_percent_of_heat_carrying_phonons_scattering": 32, "tunnelling_percent_of_conductivity": 3}, "structure": {"cell": {"a": 4.24, "c": 52.336}, "sites": [["Cd", "3a", 0, 0, 0], ["Cd", "3a", 0, 0, 0.1965], ["Cd", "3a", 0, 0, 0.4018], ["Cd", "3a", 0, 0, 0.5983], ["Zn", "3a", 0, 0, 0.7986], ["Se", "3a", 0, 0, 0.0503], ["Se", "3a", 0, 0, 0.2468], ["Se", "3a", 0, 0, 0.4523], ["Se", "3a", 0, 0, 0.6485], ["Se", "3a", 0, 0, 0.8452]], "relaxed_in": "r²SCAN+rVV10", "starting_structure": "a calculated one from the Alexandria database"}, "ground_state": {"method": "r²SCAN+rVV10", "program": "dft", "energy_above_hull_meV_per_atom": 18, "magnetic_order": "none"}, "notes_on_the_results": {"notes": ["The conductivity would be 66% higher without four-phonon scattering, and 1% lower in the relaxation-time approximation. The rise without four-phonon scattering is more than those collisions' share suggests, partly since it rests on modes with little other scattering, which are sampled coarsely.", "Our own correction for the longest sound waves, which phono3py's mesh samples poorly, gives 11% of the conductivity.", "Tunnelling isn't calculated again for the mean values without four-phonon scattering, with one isotope of each element and in grains, but is held at 0.13 W/(m K).", "By the fitted force constants, the lowest optical mode at Γ is 23 cm⁻¹, moving the atoms mostly perpendicular to c, with 52% of its kinetic energy on Cd (27% on Cd1 and 16% on Cd2) and 40% on Se (17% on Se4 and 10% on Se5); and the lowest mode of the waves that double the cell, at q = (0, 0, 3/2), is 13 cm⁻¹, moving the atoms mostly perpendicular to c, with 44% of its kinetic energy on Se (15% on Se5 and 15% on Se3), 44% on Cd (22% on Cd2 and 14% on Cd3) and 12% on Zn. Under 40 cm⁻¹ the fit can be off by tens of cm⁻¹, and can hide a weak instability.", "A separate calculation of its harmonic spectrum, by frozen waves, found no imaginary mode at its own wavevectors.", "The remaining notes are on the crystal's structure and ground state.", "At its size, the gap in r²SCAN+rVV10 is typically 20 to 40% too narrow, by our tests, and can be under half the real one."]}, "run_times": {"this_property": ["Drawing of randomly displaced supercells: 1 s on 4 vCPUs (Intel Xeon).", "r²SCAN+rVV10 single point, 146 runs: from 7 s (30 atoms, 8 k-points) to 60 s (50 atoms, 24 k-points) on 16 vCPUs (AMD EPYC), summing to 38 min.", "r²SCAN DFPT permittivity and Born charges with their ground state (10 atoms, 100 k-points, 675-point k-mesh for the density and further k-points of its own for the field's response): 94 s on 16 vCPUs (AMD EPYC).", "phono3py and FourPhonon, phonon Boltzmann transport with three-phonon scattering and randomly sampled four-phonon processes, after a fit of force constants to given forces (10 atoms, 867 three-phonon q-points): 2.8 min on 16 vCPUs (AMD EPYC).", "Together these used 11 vCPU-hours."]}}